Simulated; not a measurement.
{"formula": "K5AmO6", "space_group": "C2/m", "property": "relaxed structure and formation energy", "method": {"name": "r²SCAN", "program": "dft", "known_error": "On compounds of Pa to Cm in our tests, with or without rVV10, it missed over 50 measured formation enthalpies by 0.07 to 0.08 eV per atom and 147 volumes by 2.2% on average."}, "notes": ["DFT took every step of the relaxation. No distortion of lower symmetry was looked for, except any that an order of spins or orbitals brings, so the crystal may be unstable against one.", "The values with spin–orbit coupling rest on a further run, with no atom moved and the spins started along c. All the others leave it out. With Pa to Cm we haven't tested the coupling's effect on the formation energy against measurement, and it can differ much between functionals and between programs.", "The hull is built from a list of measured and predicted phases of these elements, in the same method. Most of those were relaxed by a learned potential and then loosely by DFT, which in a few left the potential's cell as it was.", "In our tests the cohesive energies of Th to Cm missed by up to 1 eV per atom.", "The density takes Am's mass number as 243.", "A label such as K1 counts that element's sites, in the structure's order.", "The formation energy is relative to bcc K, distorted double hcp Am (antiferromagnetic in r²SCAN, unlike the real metal) and O₂ molecules.", "Our list of phases has no other structure of this formula, so none was compared.", "Nearly all the compounds of Am from which the hull is built are copies of like elements' compounds, so a missing competing phase is likelier than usual.", "A partly filled 5f shell has several states in r²SCAN, and a calculation can end in one that is up to 0.1 eV per atom above the lowest, with another gap and another ranking of the magnetic orders. In our tests against measurement, r²SCAN bound trivalent americium too weakly, by about 0.8 eV for each Am atom, and tetravalent by 0.4. So it can make americium divalent where it really isn't.", "The moments on americium are the spins alone, without the orbital moment, which opposes the spin and is usually as large or larger. The real moments on americium, and their order, may be quite different, or they may vanish.", "Americium has no stable isotope, so this crystal is radioactive.", "r²SCAN can choose the wrong magnetic order, or give one to a crystal that really has none."], "caution": "Some of these results are doubtful; see the notes after them.", "values": {"formation_energy_eV_per_atom": -1.851, "energy_above_hull_meV_per_atom": 0, "cohesive_energy_eV_per_atom": 3.82, "band_gap_eV": 0.53, "gap_is_direct": false, "least_direct_gap_eV": 0.6, "density_g_per_cm3": 4.16, "volume_Å3_per_atom": 17.78, "magnetic_order": "ferromagnetic", "kind_of_order_is_decided_in_this_method": false, "net_moment_μB_per_formula_unit": 2.0, "formation_energy_with_spin_orbit_eV_per_atom": -1.939, "band_gap_with_spin_orbit_eV": 1.25, "dimensions_of_bonding": 3, "is_polar": false, "nearest_neighbours_Å": {"Am–O": 2.0, "K–O": 2.62}, "neighbours": {"K1": "6 O (4 at 2.62 and 2 at 3.27 Å)", "K2": "6 O (2 at 2.66, 2 at 2.67 and 2 at 3.11 Å)", "K3": "6 O (2 at 2.69, 2 at 2.71 and 2 at 2.74 Å)", "Am": "6 O (2 at 2.00 and 4 at 2.05 Å) [AmO₆ octahedron]", "O1": "1 Am at 2.00 Å and 5 K (2 at 2.67, 2 at 2.71 and 1 at 3.27 Å)", "O2": "1 Am at 2.05 Å and 5 K (4 at 2.62 to 2.74 and 1 at 3.11 Å)"}, "shortest_distances_of_other_pairs_Å": {"K–K": 3.64, "K–Am": 3.65}, "lowest_mixture_of_other_formulas": [{"formula": "K4AmO5", "space_group": "P-1", "share_of_atoms": 0.833, "formation_energy_eV_per_atom": -1.961, "structure_is_by_analogy": true}, {"formula": "K2O2", "space_group": "Cmce", "share_of_atoms": 0.167, "formation_energy_eV_per_atom": -1.18, "structure_is_from": "the Materials Project"}], "energy_above_that_mixture_meV_per_atom": -20}, "structure": {"cell": {"a": 6.5, "b": 11.088, "c": 6.331, "beta": 110.68}, "sites": [["K", "2a", 0, 0, 0], ["K", "4g", 0, 0.3286, 0], ["K", "4h", 0, 0.1661, 0.5], ["Am", "2d", 0, 0.5, 0.5], ["O", "4i", 0.3155, 0, 0.6952], ["O", "8j", 0.1961, 0.3704, 0.7029]], "relaxed_in": "r²SCAN", "before_relaxation": {"source": "a guess, made by putting other elements into another crystal's structure, with its cell estimated from like compounds, by learned potentials and a fit to DFT's volumes", "left_out_as_compressed": true, "compared_with": "the relaxed cell, which is over 3% larger"}}, "notes_on_the_results": {"notes": ["The lowest orders that were compared lie within 1 meV per magnetic atom of each other, so in this method the crystal would order only below about 10 K, if at all, unless other pairs of spins couple more strongly.", "The relaxed crystal is itself among the listed phases, one built by analogy with a form of K₅PuO₆.", "The magnetic order is undecided, since the lowest states are too close to rank with confidence.", "The gap depends on the order: in r²SCAN and on the same k-points, another state, with opposed spins and no net moment, has a gap that is 0.06 eV wider.", "The band gap is indirect, from a point near k = (0.6, 0.02, −0.53) to the zone-boundary point k = (0.5, 0.5, 0). Both edges of the gap belong to the majority spin. The least direct gap within one spin lies at the zone-boundary point k = (0.5, 0.5, −0.5). r²SCAN puts the filled 5f levels of americium too high and the empty ones too low, so the real gap may be much wider than r²SCAN's, as it was by 1.5 to 2 eV in our tests of three dioxides. Here k is in the reciprocal axes of the conventional cell.", "Spin–orbit coupling takes its largest spin moment from 2.45 to 0.23 μB."]}, "run_times": {"relaxation_and_ground_state": ["r²SCAN single point, 7 runs (12 atoms): from 14 s (100 k-points, light settings) to 3.3 min (96 k-points, spin-polarised, light settings) on 4 vCPUs (Intel Xeon), summing to 13 min.", "r²SCAN single point, 15 runs (spin-polarised): from 47 s to 4.1 min (both of those: 24 atoms, 48 k-points, light settings) on 16 vCPUs (Intel Xeon), summing to 28 min.", "r²SCAN relaxation, 2 runs (12 atoms): 45 s (100 k-points, 6 steps) and 2.2 min (96 k-points, spin-polarised, 7 steps) on 16 vCPUs (Intel Xeon).", "r²SCAN single point with band energies, 2 runs (12 atoms, 192 k-points, spin-polarised): 2.3 min (bands at 64 k-points) and 2.6 min (bands at 185 k-points) on 16 vCPUs (Intel Xeon).", "r²SCAN single point with band energies (12 atoms, 4×4×4 k-mesh, bands at 17 k-points, spin-polarised): 4.1 min on 4 vCPUs (Intel Xeon).", "r²SCAN+SOC single point with band energies, 5 runs (12 atoms, 4×4×4 k-mesh): from 1.8 min (bands at 17 k-points) to 7.6 min (with a search for the band edges over many further k-points) on 16 vCPUs (Intel Xeon), summing to 23 min.", "Together these used 17 vCPU-hours."]}}